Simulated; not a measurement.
{"formula": "Sr2Ag2Ga", "space_group": "C2/m", "property": "Bader charges", "method": {"name": "r²SCAN, with Bader's analysis of the density", "program": "our DFT code", "known_error": "In our tests on over 100 crystals, our DFT code's and VASP's mean charges of an element differed by 0.01 e in the median, and by about 0.3 e at most, in perchlorates, where our DFT code's match a calculation with all the electrons."}, "notes": ["Sites are numbered by element in the order of the structure's list, and are given only where an element's atoms differ by 0.05 e or more.", "A Bader charge is not an oxidation state: in a salt it's usually smaller, and in an alloy it also counts how the atoms share the space.", "Our own script averages the atoms' charges, and gives any maximum of the density on a bond between two like atoms of a non-metal or metalloid to those atoms.", "Electrons between the atoms, as in an electride, count as an atom's unless the density has a maximum there."], "values": {"mean_charges_e": {"Sr": 1.31, "Ag": -1.07, "Ga": -0.48}, "charges_of_unlike_sites_e": {"Ag1": -0.85, "Ag2": -1.29}, "mean_basin_volumes_Å3": {"Sr": 22.2, "Ag": 34.1, "Ga": 25.6}}, "structure": {"cell": {"a": 11.457, "b": 4.696, "c": 11.644, "beta": 118.04}, "sites": [["Sr", "4i", 0.0131, 0, 0.3401], ["Sr", "4i", 0.1962, 0, 0.1167], ["Ag", "4i", 0.3459, 0, 0.4411], ["Ag", "4i", 0.497, 0, 0.1203], ["Ga", "4i", 0.2742, 0, 0.6444]], "relaxed_in": "r²SCAN", "starting_structure": "a calculated one from the Alexandria database"}, "ground_state": {"method": "r²SCAN", "program": "our DFT code", "energy_above_hull_meV_per_atom": 57, "magnetic_order": "none"}, "run_times": {"this_property": ["Our DFT code, r²SCAN single point with Bader charges (10 atoms, 450 k-points): 21 s on 16 vCPUs (AMD EPYC)."]}}